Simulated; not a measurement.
{"subject": "Segregation of Bi to the coincidence interface of Mo(110) with bcc Ta(110)", "series": ["Guests at the coincidence interface of Mo(110) with bcc Ta(110), in which the guest changes", "Bi at the interfaces of Mo (bcc), in which the other material or the faces that meet changes"], "method": "Plane-wave PAW r²SCAN, at a cutoff of 450 eV, with no spin–orbit coupling, zero-point energy or entropy. The periodic cell has 87 sites and one guest for every 0.63 nm² of the interface, 8.2 Å from its images. Its size is fixed, and its second interface, whose atoms are held, is 13.6 Å away across the Mo. The learned potential PET-MAD proposed forms at the interface from 40 starts. r²SCAN relaxed 8 of those forms, mostly the likeliest to be lowest. The perfect crystal, in a cell of 128 sites, was searched likewise. The starts had the guest both on sites and in holes, and an atom that it replaces goes to the perfect crystal. The interface has more symmetry than the whole cell, so some of the forms that were relaxed may be near copies. Only the lowest of any that match is listed. A guest beside a vacancy wasn't tried, and a large one may lie lower there. Nor was it tried on the sites of the Ta or inside that, where it may lie lower. Relaxations ran to 0.015 eV/Å, looser than the program's default, on 6 k-points with a Gaussian smearing of 0.25 eV. Each energy is a single point on 38 k-points, at a smearing of 0.15 eV, with a search for lower electronic states, extrapolated to no smearing. In those the program solves a few k-points and interpolates to the rest, which isn't its default, and the search's trials take a coarser mesh. The other cells' meshes are about as dense. The other methods are such single points on r²SCAN's lowest structures, scaled to their own volume of Mo: PBEsol (300 eV, lengths × 0.9932) and RPBE (300 eV, lengths × 1.008). Neighbours are an element's atoms up to 1.25 times as far as its nearest. A segregation energy is a form's energy less that of the guest's lowest form in the perfect crystal, so a negative one means that the interface binds it. Whether the guest would dissolve or precipitate isn't tested.", "known_errors": "In our tests on 6 cases at interfaces, twice the area moved the lowest segregation energy by 0.04 eV on average (8% of the mean size, and at most 0.11 eV), and the change in the work of separation by 0.07 eV on average (8% of the mean size, and at most 0.18 eV). Harder searches on other potentials found a form over 0.05 eV lower, in the bulk or at the interface, in none of 20 random cases, and on the faces in 4 of 20. None of those tests had a compound wire or SiO2. ", "lab_check": "Too few measurements could be compared to pass or fail our segregation energies at interfaces. Against the only one, a loosely measured enthalpy at Al's interface with Al₂O₃, r²SCAN bound the guest too weakly, by 57% of the measured size.", "clean_interface": {"method": "r²SCAN", "surface_cells_of_wire_and_partner": [9, 8], "angle_between_their_shortest_lattice_vectors_deg": 19.5, "wire_strain_percent": 0, "partner_principal_strains_percent": [1.1, 1.1], "wire_thickness_A": 13.6, "partner_thickness_A": 9.3, "wire_atoms_in_a_full_layer": 9, "wire_atoms_added_at_the_interface": 1, "wires_outer_layers": [{"atoms": 1, "spacing_from_the_partners_first_layer_A": 0.08}, {"atoms": 9, "spacing_from_the_partners_first_layer_A": 2.32}], "pairs_across_the_interface": {"Mo-Ta": {"shortest_A": 2.66, "within_3.89_A": {"pairs_per_nm2": 64.9, "mean_A": 3.0}}}, "work_of_separation_J_m2": 5.29, "parted_face": "The faces keep the interface's own arrangement or number of atoms, so they aren't both perfect.", "work_of_adhesion_against_a_perfect_face_J_m2": 5.01, "work_of_parting_one_layer_within_the_wire_J_m2": 6.02, "found_by": "learned potentials' searches over translations and the number of the wire's atoms, with the lowest forms relaxed in r²SCAN. The orientation and termination were chosen, and the interface was kept sharp."}, "doubts": ["Some of these results are doubtful; see the notes after them."], "in_the_perfect_crystal": [{"form": "in place of Mo", "r²SCAN": {"site_without_the_guest": {"neighbours": "14 Mo at a mean 2.91 Å", "Voronoi_volume_A3": 15.6}, "guest_to_neighbours_A": {"Mo": [2.82, 2.82, 2.82, 2.82, 2.82, 2.82, 2.82, 2.82, 3.16, 3.16, 3.16, 3.16, 3.16, 3.16]}, "guest_Voronoi_volume_A3": 16.9, "largest_move_of_the_host_A": 0.09, "guest_Bader_charge_e": -0.39}}], "at_the_interface": [{"form": "in place of Mo, 1.0 Å from the plane, towards the Ta (the roomiest site)", "r²SCAN": {"site_without_the_guest": {"neighbours": "4 Mo at a mean 2.96 Å and 7 Ta at a mean 2.81 Å", "Voronoi_volume_A3": 16.6}, "guest_to_neighbours_A": {"Mo": [2.74, 2.77, 3.1, 3.11], "Ta": [2.76, 2.77, 2.77, 2.79, 2.79, 2.97, 3.15]}, "guest_Voronoi_volume_A3": 17.4, "largest_move_of_the_host_A": 0.26, "guest_Bader_charge_e": -0.74, "segregation_energy_eV": -0.3}}, {"form": "in place of Mo, 1.3 Å from the plane", "r²SCAN": {"site_without_the_guest": {"neighbours": "11 Mo at a mean 2.88 Å and 3 Ta at a mean 3.05 Å", "Voronoi_volume_A3": 15.9}, "guest_to_neighbours_A": {"Mo": [2.79, 2.8, 2.81, 2.82, 2.86, 2.86, 2.87, 3.15, 3.17, 3.2, 3.2], "Ta": [2.92, 3.09, 3.09]}, "guest_Voronoi_volume_A3": 17.1, "largest_move_of_the_host_A": 0.13, "guest_Bader_charge_e": -0.46, "segregation_energy_eV": -0.24}}, {"form": "in place of Mo, 1.3 Å from the plane", "r²SCAN": {"site_without_the_guest": {"neighbours": "10 Mo at a mean 2.89 Å and 4 Ta at a mean 3.02 Å", "Voronoi_volume_A3": 16.0}, "guest_to_neighbours_A": {"Mo": [2.8, 2.8, 2.81, 2.82, 2.87, 2.87, 3.15, 3.16, 3.19, 3.22], "Ta": [2.92, 2.93, 3.05, 3.2]}, "guest_Voronoi_volume_A3": 17.3, "largest_move_of_the_host_A": 0.14, "guest_Bader_charge_e": -0.5, "segregation_energy_eV": -0.19}}, {"form": "in place of Mo, 1.3 Å from the plane", "r²SCAN": {"site_without_the_guest": {"neighbours": "10 Mo at a mean 2.89 Å and 4 Ta at a mean 3.02 Å", "Voronoi_volume_A3": 16.0}, "guest_to_neighbours_A": {"Mo": [2.8, 2.8, 2.81, 2.81, 2.87, 2.87, 3.16, 3.17, 3.21, 3.21], "Ta": [2.9, 2.93, 3.11, 3.11]}, "guest_Voronoi_volume_A3": 17.3, "largest_move_of_the_host_A": 0.14, "guest_Bader_charge_e": -0.5, "segregation_energy_eV": -0.16}}, {"form": "in place of Mo, 1.3 Å from the plane", "r²SCAN": {"site_without_the_guest": {"neighbours": "10 Mo at a mean 2.89 Å and 4 Ta at a mean 3.02 Å", "Voronoi_volume_A3": 15.9}, "guest_to_neighbours_A": {"Mo": [2.8, 2.81, 2.82, 2.82, 2.86, 2.86, 3.15, 3.17, 3.19, 3.21], "Ta": [2.88, 2.89, 3.14, 3.23]}, "guest_Voronoi_volume_A3": 17.3, "largest_move_of_the_host_A": 0.18, "guest_Bader_charge_e": -0.49, "segregation_energy_eV": -0.11}}, {"form": "in place of Mo, 3.5 Å from the plane (the tightest site)", "r²SCAN": {"site_without_the_guest": {"neighbours": "14 Mo at a mean 2.90 Å", "Voronoi_volume_A3": 15.5}, "guest_to_neighbours_A": {"Mo": [2.81, 2.81, 2.81, 2.81, 2.81, 2.81, 2.83, 2.83, 3.13, 3.15, 3.17, 3.17, 3.17, 3.17]}, "guest_Voronoi_volume_A3": 16.8, "largest_move_of_the_host_A": 0.11, "guest_Bader_charge_e": -0.38, "segregation_energy_eV": 0.02}}], "lowest_form": {"segregation_energy_eV": {"r²SCAN": -0.3, "PBEsol": -0.19, "RPBE": -0.19}, "agreement": "The methods agree on the sign. In r²SCAN, PBEsol and RPBE the interface binds the guest. They span 0.11 eV, or 37% of the largest."}, "cohesion": {"method": "The cell is parted between its two materials by 13 Å of vacuum, with a dipole correction, and relaxed. The change in the work of separation is the guest's energy on the faces less that in its lowest form at the interface (Rice and Wang's measure), so a positive one strengthens it and a negative one embrittles it. This is ideal brittle parting, with no plasticity, and it matters only as far as the guest gathers there. r²SCAN relaxed 2 of the potential's forms on the faces. The two materials stay joined at the cell's second interface.", "lab_check": "This sort missed its lab check, of the sign of a guest's effect on adhesion. With the guest in the lowest form that counted on either face, r²SCAN (in some cases r²SCAN+rVV10) had the right sign in 12 of 13 cases where it lowers a measured adhesion, and in 6 of 11 where it raises one (3 of 11 before we found values on oxides' faces unsound, and stopped counting them). With the guest kept on the wire's face those were 9 of 13 and 9 of 11. Most of the measurements are loose, and a bare face can be far more reactive than a real one.", "doubts": ["Some of these results are doubtful; see the notes after them."], "with_the_guest_on_the_face_of_the_wire": {"form": "in place of Mo, 0.5 Å beyond the outermost plane of the face of Mo, which is only of adatoms", "r²SCAN": {"site_without_the_guest": {"neighbours": "4 Mo at a mean 2.58 Å"}, "guest_off_that_site_A": 0.46, "guest_to_neighbours_A": {"Mo": [2.8, 2.8, 3.12, 3.12]}, "largest_move_of_the_host_A": 0.1, "guest_Bader_charge_e": -0.3, "change_in_work_function_eV": 0.59, "segregation_energy_eV": -5.22}, "change_in_work_of_separation_eV_per_guest": {"r²SCAN": -4.92, "PBEsol": -4.91, "RPBE": -4.81}, "at_this_coverage": {"r²SCAN": {"J_m2": -1.25, "percent_of_the_clean_work": -23.6}}, "agreement": "The methods agree on the sign. In r²SCAN, PBEsol and RPBE it lowers the work of separation of the interface. They span 0.11 eV, or 2% of the largest."}, "with_the_guest_on_the_face_of_the_other_material": {"form": "2.3 Å beyond the outermost plane of the face of Ta, with one Mo site left empty on the other face", "r²SCAN": {"site_without_the_guest": {"neighbours": "4 Mo at a mean 2.58 Å"}, "guest_to_neighbours_A": {"Ta": [2.86, 2.86, 3.24, 3.24]}, "largest_move_of_the_host_A": 0.12, "guest_Bader_charge_e": -0.54, "change_in_work_function_eV": -0.05, "segregation_energy_eV": -5.18}, "change_in_work_of_separation_eV_per_guest": {"r²SCAN": -4.88, "PBEsol": -4.76, "RPBE": -4.74}, "at_this_coverage": {"r²SCAN": {"J_m2": -1.24, "percent_of_the_clean_work": -23.4}}, "agreement": "The methods agree on the sign. In r²SCAN, PBEsol and RPBE it lowers the work of this parting, which isn't the easiest. They span 0.14 eV, or 3% of the largest."}, "notes_on_the_results": {"doubts": ["The site that is left empty held a loosely bound atom. The value with the guest on the Ta includes that gain, while those of guests that leave no site empty don't."]}}, "structure": {"about": "The lowest form at the interface, relaxed in r²SCAN, in Å, from the guest outwards. The interface is normal to z.", "cell": [[8.186, 0.0, 0.0], [-2.729, 7.718, 0.0], [-0.627, 1.257, 22.919]], "atoms": "Bi 0.00 0.00 0.00; Mo -0.92 -1.32 -2.21; Ta 0.32 0.38 2.72; Ta -0.93 2.60 0.17; Mo 0.96 1.35 -2.22; Ta 2.77 -0.02 0.18; Ta -2.77 0.17 0.25; Ta 1.10 -2.56 0.24; Ta -1.70 -2.42 0.25; Mo -1.83 1.33 -2.13; Mo 1.87 -1.29 -2.13; Ta 1.82 2.56 0.26; Ta -2.53 -0.79 2.80; Ta 0.11 -2.70 2.80; Ta -2.38 2.14 2.74; Ta 2.85 -1.55 2.75; Ta 0.21 3.30 2.69; Ta 3.08 1.30 2.69; Mo 0.00 0.00 -4.37; Mo -3.61 -1.27 -2.12; Mo 0.01 -3.83 -2.12; Ta -3.69 2.71 0.26; Ta 3.79 -2.58 0.26; Mo -0.91 2.58 -4.34; Mo -2.74 -0.01 -4.34; Mo 2.74 -0.01 -4.35; Mo 0.91 -2.59 -4.35; Mo -2.71 -3.83 -2.10; Ta -2.56 -3.61 2.68; Mo -4.54 1.31 -2.11; Mo 2.76 -3.84 -2.12; Ta -1.06 1.30 5.00; Ta 1.63 -0.61 5.00; Ta -1.10 -1.58 5.02; Mo -1.82 -2.59 -4.35; Mo 1.83 2.58 -4.36; Ta 1.63 2.27 5.00; Mo -3.63 2.56 -4.32; Mo 3.64 -2.58 -4.32; Ta -3.82 0.36 5.01; Ta 1.61 -3.53 5.01; Mo 0.90 1.26 -6.56; Mo -0.92 -1.31 -6.56; Mo -1.83 1.27 -6.56; Mo 1.81 -1.31 -6.56; Ta -3.84 3.23 5.00; Ta 4.32 -2.54 5.01; Ta 0.42 0.30 7.27; Mo 3.63 1.27 -6.56; Mo -0.01 -3.88 -6.56; Ta -2.36 -0.49 7.29; Ta 0.20 -2.59 7.29; Ta 0.23 3.18 7.29; Ta 3.02 -1.54 7.27; Ta 3.07 1.46 7.29; Ta -2.44 2.32 7.32; Mo 4.54 -1.31 -6.56; Mo 2.72 -3.88 -6.56; Ta -2.57 -3.38 7.27; Mo -0.03 -0.04 -8.78; Mo -0.94 2.53 -8.78; Mo 2.71 -0.04 -8.79; Mo -2.75 -0.04 -8.78; Mo 0.88 -2.62 -8.78; Mo 1.79 2.53 -8.79; Mo -1.84 -2.62 -8.79; Mo 5.45 -3.88 -6.57; Mo -0.76 1.21 9.64; Mo 0.21 -1.34 9.72; Mo -3.66 2.52 -8.79; Mo 3.61 -2.62 -8.79; Mo 1.97 1.16 9.72; Mo -2.49 -1.47 9.72; Mo -3.44 1.13 9.68; Mo 2.95 -1.40 9.86; Mo 1.20 3.75 9.72; Mo -1.57 3.77 9.68; Mo 0.86 1.23 -10.99; Mo -0.96 -1.34 -10.99; Mo -4.25 3.68 9.64; Mo 1.74 -1.32 -11.00; Mo -1.85 1.22 -11.02; Mo 3.61 1.21 -10.99; Mo -0.02 -3.92 -10.99; Mo 4.51 -1.35 -10.99; Mo 2.69 -3.92 -10.99; Mo 5.46 -3.95 -11.00"}, "notes_on_the_results": {"doubts": ["One added Mo atom has entered the first layer of Ta, so this interface isn't quite sharp, and further mixing wasn't tried."]}, "run_times": ["relaxations with the learned potential PET-MAD, which propose the guest's sites, 3 runs (87 to 128 atoms): 71 to 151 s each on 16 vCPUs (AMD EPYC, Intel Xeon).", "r²SCAN relaxation, 18 runs (87 to 129 atoms): 174 to 1,280 s each on 8 vCPUs (AMD EPYC, AMD EPYC 9755, Intel Xeon).", "r²SCAN single point, with a search for lower electronic states, in the DFT code, 2 runs (128 atoms): 340 to 519 s each on 16 vCPUs (AMD EPYC, Intel Xeon).", "PBEsol stresses of the perfect crystal, for its lattice, in the DFT code (1 atoms): 5 s on 16 vCPUs (AMD EPYC).", "PBEsol single point, with a search for lower electronic states, in the DFT code, 2 runs (128 atoms): 144 to 268 s each on 16 vCPUs (AMD EPYC, Intel Xeon).", "RPBE stresses of the perfect crystal, for its lattice, in the DFT code (1 atoms): 4 s on 16 vCPUs (AMD EPYC).", "RPBE single point, with a search for lower electronic states, in the DFT code, 2 runs (128 atoms): 100 to 184 s each on 16 vCPUs (AMD EPYC).", "r²SCAN single point, with a search for lower electronic states, in the DFT code, 8 runs (87 atoms): 863 to 1,637 s each on 8 vCPUs (AMD EPYC, AMD EPYC 9755).", "PBEsol single point, with a search for lower electronic states, in the DFT code, 5 runs (87 atoms): 524 to 890 s each on 8 vCPUs (AMD EPYC, AMD EPYC 9755, Intel Xeon, Intel Xeon 6975P-C).", "RPBE single point, with a search for lower electronic states, in the DFT code, 5 runs (87 atoms): 315 to 814 s each on 8 vCPUs (AMD EPYC, AMD EPYC 9755, Intel Xeon).", "r²SCAN single point, with a search for lower electronic states, in the DFT code, in which at least one calculation stopped for want of memory, 3 runs (87 atoms): 163 to 2,020 s each on 8 vCPUs (AMD EPYC, AMD EPYC 9755).", "r²SCAN single point, with a search for lower electronic states, in the DFT code (87 atoms): 54 s on one H200.", "r²SCAN single point, with a search for lower electronic states, in the DFT code, 2 runs (87 atoms): 79 to 94 s each on one H100."]}